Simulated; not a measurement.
{"series": "N replaced by 3 X (1.5 per nm², or 1/8 for each (1×1) cell of the unreconstructed face), on bare VN(100)", "what_changes": "the halogen X", "about": "These values are gathered from the members' own records, and the series may have further members that aren't given here. A pair of members is compared in the methods that have both. The methods disagree on it if two put it in opposite orders, each by more than any stated margin, and it's otherwise too close to tell if one is within that margin. Signs are counted likewise. A percentage is null where the mean size is within the margin. Agreement between methods doesn't show that they're right.", "quantities": [{"quantity": "the mean energy of N(surface) + 3 HX(g) → 3 X(surface) + NH₃(g), in eV", "methods_and_checks": ["r²SCAN+rVV10, on the lowest structures that a search on learned potentials and DFT's relaxations found. A mean or a change counts from the starting surface. RPBE and rev-vdW-DF2 are single points on the r²SCAN+rVV10 structures and lattice, and of those only rev-vdW-DF2 has dispersion. The cell keeps the untreated lattice, so a modified layer can be strained. Energies have no zero-point, thermal or spin–orbit terms, and none is a barrier. These values haven't been checked against measurements."], "members": [{"member": "F", "note": "The added atoms lie on the surface, and break none of its back bonds. Its own record lists a doubt.", "r²SCAN+rVV10": -2.86, "RPBE": -1.71, "rev-vdW-DF2": -2.16}, {"member": "Cl", "note": "The added atoms lie on the surface, and break none of its back bonds. Its own record lists a doubt.", "r²SCAN+rVV10": -2.95, "RPBE": -1.7, "rev-vdW-DF2": -2.31}], "agreement": {"margin": 0.03, "all methods": {"on_each_member's_sign": {"agree": 2, "disagree": 0}, "on_each_pair's_order": {"agree": 0, "disagree": 0, "too_close_to_tell": 1}}, "RPBE against r²SCAN+rVV10": {"on_each_member's_sign": {"agree": 2, "disagree": 0}, "on_each_pair's_order": {"agree": 0, "disagree": 0, "too_close_to_tell": 1}, "mean_difference": 1.2, "mean_absolute_difference_as_percent_of_the_mean_size": 41.3, "mean_absolute_difference_in_changes_between_members_as_percent_of_their_mean_size": 111.1}, "rev-vdW-DF2 against r²SCAN+rVV10": {"on_each_member's_sign": {"agree": 2, "disagree": 0}, "on_each_pair's_order": {"agree": 1, "disagree": 0}, "mean_difference": 0.67, "mean_absolute_difference_as_percent_of_the_mean_size": 23.1, "mean_absolute_difference_in_changes_between_members_as_percent_of_their_mean_size": 66.7}}}, {"quantity": "the change of the work function, in eV", "methods_and_checks": ["r²SCAN+rVV10, on the lowest structures that a search on learned potentials and DFT's relaxations found. A mean or a change counts from the starting surface. RPBE and rev-vdW-DF2 are single points on the r²SCAN+rVV10 structures and lattice, and of those only rev-vdW-DF2 has dispersion. The cell keeps the untreated lattice, so a modified layer can be strained. Energies have no zero-point, thermal or spin–orbit terms, and none is a barrier. These values haven't been checked against measurements."], "members": [{"member": "F", "note": "Its own record lists a doubt.", "r²SCAN+rVV10": 1.29, "RPBE": 1.19, "rev-vdW-DF2": 1.14}, {"member": "Cl", "note": "Its own record lists a doubt.", "r²SCAN+rVV10": 2.23, "RPBE": 1.94, "rev-vdW-DF2": 1.68}], "agreement": {"margin": 0.03, "all methods": {"on_each_member's_sign": {"agree": 2, "disagree": 0}, "on_each_pair's_order": {"agree": 1, "disagree": 0}}, "RPBE against r²SCAN+rVV10": {"on_each_member's_sign": {"agree": 2, "disagree": 0}, "on_each_pair's_order": {"agree": 1, "disagree": 0}, "mean_difference": -0.195, "mean_absolute_difference_as_percent_of_the_mean_size": 11.1, "mean_absolute_difference_in_changes_between_members_as_percent_of_their_mean_size": 20.2}, "rev-vdW-DF2 against r²SCAN+rVV10": {"on_each_member's_sign": {"agree": 2, "disagree": 0}, "on_each_pair's_order": {"agree": 1, "disagree": 0}, "mean_difference": -0.35, "mean_absolute_difference_as_percent_of_the_mean_size": 19.9, "mean_absolute_difference_in_changes_between_members_as_percent_of_their_mean_size": 42.6}}}, {"quantity": "the energy to take off VX(g), in eV", "methods_and_checks": ["r²SCAN+rVV10. Each value is one local removal from the lowest structure that a search found, with ligands from within 5 Å. What stays behind was only relaxed, so a value is an upper bound, and can jump by several eV between members with the atom that was within reach and how well its hole heals. All the methods share those structures, so their agreement doesn't make such a jump a trend in etching. None has been checked against a measurement. RPBE and rev-vdW-DF2 are single points on the r²SCAN+rVV10 structures and lattice, and of those only rev-vdW-DF2 has dispersion. The cell keeps the untreated lattice, so a modified layer can be strained. Energies have no zero-point, thermal or spin–orbit terms, and none is a barrier."], "members": [{"member": "F", "note": "Bonds cut: 4 V–N and 1 V–F. It had 1 of its 1 ligand already. Its own record lists a doubt.", "r²SCAN+rVV10": 5.69, "RPBE": 4.75, "rev-vdW-DF2": 6.09}, {"member": "Cl", "note": "Bonds cut: 5 V–N and 1 V–Cl. It had none of its 1 ligand, and took 1 from other atoms. Its own record lists a doubt.", "r²SCAN+rVV10": 6.02, "RPBE": 4.83, "rev-vdW-DF2": 6.2}], "agreement": {"margin": 0.03, "all methods": {"on_each_member's_sign": {"agree": 2, "disagree": 0}, "on_each_pair's_order": {"agree": 1, "disagree": 0}}, "RPBE against r²SCAN+rVV10": {"on_each_member's_sign": {"agree": 2, "disagree": 0}, "on_each_pair's_order": {"agree": 1, "disagree": 0}, "mean_difference": -1.06, "mean_absolute_difference_as_percent_of_the_mean_size": 18.2, "mean_absolute_difference_in_changes_between_members_as_percent_of_their_mean_size": 75.8}, "rev-vdW-DF2 against r²SCAN+rVV10": {"on_each_member's_sign": {"agree": 2, "disagree": 0}, "on_each_pair's_order": {"agree": 1, "disagree": 0}, "mean_difference": 0.29, "mean_absolute_difference_as_percent_of_the_mean_size": 5.0, "mean_absolute_difference_in_changes_between_members_as_percent_of_their_mean_size": 66.7}}}]}